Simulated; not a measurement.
{"formula": "La6Ti2O5S8", "space_group": "P2_1/m", "property": "effective masses", "method": {"name": "r²SCAN without spin–orbit coupling or phonons, as the bare bands' conductivity masses, averaged over each edge's carriers at 300 K", "program": "The DFT code and BoltzTraP2 26.3.1"}, "notes": ["A carrier's mass is the harmonic mean over directions.", "The distance to the next band is the least at one k-point, among the states within 0.1 eV of the edge.", "Values are capped at 50 mₑ. A heavier mass is only rough, and the interpolation's noise can make it far too light.", "The remaining notes are on the crystal's structure and ground state.", "The gap in r²SCAN is typically 20 to 30% too narrow, by our tests."], "caution": "Some of these results are doubtful; see the notes after them.", "structure": {"cell": {"a": 12.765, "b": 4.011, "c": 16.493, "beta": 97.1}, "sites": [["La", "2e", 0, 0.25, 0.1198], ["La", "2e", 0.0679, 0.25, 0.3828], ["La", "2e", 0.3958, 0.25, 0.3735], ["La", "2e", 0.6146, 0.25, 0.1026], ["La", "2e", 0.6804, 0.25, 0.8516], ["La", "2e", 0.7297, 0.25, 0.3975], ["Ti", "2e", 0.156, 0.25, 0.732], ["Ti", "2e", 0.442, 0.25, 0.7268], ["O", "2e", 0.2886, 0.25, 0.6927], ["O", "2e", 0.4541, 0.25, 0.8387], ["O", "2e", 0.5666, 0.25, 0.2817], ["O", "2e", 0.5836, 0.25, 0.7136], ["O", "2e", 0.8475, 0.25, 0.283], ["S", "2e", 0.0878, 0.25, 0.5681], ["S", "2e", 0.1969, 0.25, 0.8725], ["S", "2e", 0.2252, 0.25, 0.2312], ["S", "2e", 0.392, 0.25, 0.0348], ["S", "2e", 0.4308, 0.25, 0.5618], ["S", "2e", 0.7642, 0.25, 0.5761], ["S", "2e", 0.8872, 0.25, 0.9541], ["S", "2e", 0.9723, 0.25, 0.7452]], "relaxed_in": "r²SCAN", "starting_structure": "a calculated one from the Materials Project"}, "values": {"electron_mass_mₑ": 3.2, "electron_masses_by_direction_mₑ": {"along b": 1.3, "along a": 7.0, "normal to the ab plane": "over 50"}, "electron_density_of_states_mass_mₑ": 4.2, "effective_density_of_conduction_states_at_300_K_per_cm3": 2.2e+20, "conduction_bottom_at": "Γ", "distance_to_the_next_conduction_band_eV": 0.01, "hole_mass_mₑ": 1.4, "hole_masses_by_direction_mₑ": {"at 19° from the normal to the ab plane": 0.72, "along b": 2.1, "at 19° from a": 3.4}, "hole_density_of_states_mass_mₑ": 1.6, "effective_density_of_valence_states_at_300_K_per_cm3": 5e+19, "valence_top_at": "Γ", "distance_to_the_next_valence_band_eV": 0.06}, "ground_state": {"method": "r²SCAN", "program": "dft", "energy_above_hull_meV_per_atom": 3, "magnetic_order": "none"}, "notes_on_the_results": {"notes": ["Electrons, whose edge lies at Γ: 1.27 mₑ along b, 7.01 along a and 190 normal to the ab plane, with a harmonic mean of 3.21. Their density-of-states mass, with all bands and valleys, is 4.21 mₑ. At the edge's own wavevector, the next band lies 0.01 eV higher. Among the states within 0.1 eV of the edge, that vertical distance is no smaller."], "on_the_method": {"known_error": "We have no test on bands as narrow as its electrons', whose masses depend strongly on the functional, and whose real carriers often hop as small polarons, while in our tests the holes' masses of nine semiconductors were 13% off HSE06's."}}, "run_times": {"this_property": ["r²SCAN single point with band energies, 6 runs (42 atoms, 12 k-points): from 29 s (bands at 25 k-points) to 2.6 min (bands at 231 k-points) on 16 vCPUs (AMD EPYC), summing to 9.1 min.", "BoltzTraP2, band interpolation and Boltzmann transport (42 atoms, 16 bands, 373 irreducible k-points): 17 s on 4 vCPUs (AMD EPYC).", "Together these used 2.5 vCPU-hours."]}}